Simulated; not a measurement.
{"title": "First ligand exchange, on Ge(100)-(2×1), with one OH and one H on each dimer, and every OH on the same side of the row: Si₂Cl₆ binds at O–H and loses Cl as HCl", "sort": "first ligand exchange", "process": "Steps of this sort occur in a precursor's half-cycle of atomic layer deposition. These molecules and this surface are one of many combinations that were calculated for comparison, and need not be a working process.", "equation": "O–H* + Si₂Cl₆ → O–Si(SiCl₃)Cl₂* + HCl", "notation": "A star marks what is bound to the surface. SiCl₃ is trichlorosilyl.", "surface": "Ge(100)-(2×1), with one OH and one H on each dimer, and every OH on the same side of the row", "molecules": ["Si₂Cl₆, hexachlorodisilane (HCDS)", "HCl, hydrogen chloride"], "series": [{"series": "on several surfaces: Si₂Cl₆ binds at X–H and loses Cl as HCl", "what_changes": "the surface", "here": "Ge(100)-(2×1), with one OH and one H on each dimer, and every OH on the same side of the row"}, {"series": "on Ge(100)-(2×1), with one OH and one H on each dimer, and every OH on the same side of the row: a precursor of Si binds at O–H and loses Cl as HCl", "what_changes": "the rest of the precursor", "here": "Si₂Cl₆"}], "method": {"slab": "The slab was cut from the bulk crystal, with 7 atomic layers and an H-capped back. The lowest 2 layers and their H are held. The best arrangements from annealing with the learned potential PET-MAD-S were at most 0.01 eV lower in DFT. The cell has r²SCAN+rVV10's own lattice constants. For this record DFT relaxed all but the 32 held atoms of the slab's 84 (Ge₅₆H₂₄O₄), in a periodic cell of 11.31 by 11.31 Å at 90° (1.28 nm²) that is 30 Å high.", "dft": "Plane-wave PAW DFT in our DFT code, with a cutoff of 540 eV (around which the plane waves fade out), a 2×2 mesh of k-points shifted from Γ by 0.5 and 0.5 of a step, Gaussian smearing of 0.01 eV and a dipole correction. Each gas is one molecule in a box, at the same cutoff. Structures were converged on r²SCAN+rVV10's own forces, to 0.03 eV/Å unless a doubt says otherwise, by our optimiser, in which a learned potential only chooses the next point. Each energy is then a single point with a search for lower electronic states, magnetic ones included. The values in HSE06-D3(BJ), rev-vdW-DF2, RPBE and ωB97M-V are such single points on r²SCAN+rVV10's structures, and not those methods' own minima or saddles. RPBE has no dispersion term, so can put a state that dispersion binds, as it does a large adsorbed molecule, far too high.", "search": "Paths were searched with the potential PET-MAD (PET-MAD-S 1.6, learned from r²SCAN without spin), with D3(BJ) added. From 2 choices of reacting atoms it relaxed 224 poses with the bonds half made, tried to climb from 32 of them to saddles, and drove the bonds from 20 other starts, and found 40 paths, repeats included. A second learned potential made 158 further searches for saddles and relaxed 200 poses of the adsorbed gas. 9 of the lowest paths were then tried in DFT. Each saddle has a negative curvature in DFT, and was followed down on both sides. A lower path, or another reaction altogether, may exist. Any barrier between the gas and the path's start wasn't searched for in DFT.", "clusters": "A value “on a cluster” is the slab's in ωB97M-V, plus the named method's less ωB97M-V's on H4Cl6GeOSi2, which is cut from each structure around the reacting atoms, with H on its 3 cut bonds. A gas is its own cluster. Those runs are our DFT code's, all-electron and scalar-relativistic, with the functionals in x2c-TZVPPall with added diffuse functions, and with no counterpoise correction. CCSD(T) is on restricted Hartree–Fock orbitals, with a frozen core and frozen natural orbitals, in x2c-TZVPPall, and MP2 adds the step to x2c-QZVPPall with diffuse functions, without extrapolating. Whatever the cluster leaves out, such as most of a molecule's binding by dispersion, stays the hybrid's. As a test of the cut, the change from r²SCAN+rVV10 to ωB97M-V in the barrier differs by 0.10 eV between cluster and slab, or 35% of that value.", "zero_point_terms": "They are harmonic, from the vibrations of 11 atoms at and around the reacting bonds, with all the others held. Each is for r²SCAN+rVV10's own states, and needn't suit a method whose value is between others.", "warnings": "The optimiser's points go through the program's interface for dynamics, which can warn of a trajectory's energy whenever the search jumps to an unrelated structure. A real change of electronic state at a given structure shows against its single point, and is then listed as a doubt."}, "known_errors": ["This sort of step missed our check against measurements. Against 4 measured apparent activation energies, of silanes with silica's OH and of water with Al–CH₃, with zero-point terms added, r²SCAN+rVV10 was off by 0.27 eV on average (31% of their mean size), and too low in 2. On the same structures the error was 0.26 eV (30%) in HSE06-D3(BJ), 0.28 eV (33%) in rev-vdW-DF2, 0.48 eV (56%) in RPBE. Of 5 differences over 0.3 eV between those cases, r²SCAN+rVV10 had the right sign in 3, and was off by 0.45 eV (55%) on average. One reference was measured in supercritical CO₂, and one is our slope through two measured rates. No barrier of a metal precursor, or on a nitride, was checked. As a rough test of energies, one molecule's ligand exchanges in r²SCAN+rVV10 released this share of a whole cycle's measured heat, which includes the film's condensation: 72% for Al₂O₃.", "In 97 random steps of this kind, searched with one potential, a second search with twice the tries found a path more than 0.1 eV lower, or one with no barrier, in 16, where barriers averaged 0.9 eV. Three slower ones hadn't ended, and neither search can find a mechanism that wasn't among its routes.", "On our structures, mostly of non-metals, VASP's single points repeated 133 of r²SCAN+rVV10's barriers to 0.008 eV on average (1% of their mean size), and 159 reaction energies to 0.012 eV (1%). A finer k-mesh moved such values by under 0.01 eV on average (under 1%), and by 0.17 eV at most.", "Energies are electronic ones, extrapolated to no smearing, with no zero-point, thermal or entropy terms and no spin–orbit coupling. They hold for this slab and coverage, and the slab's size wasn't varied for this case."], "doubts": ["Some of these results are doubtful; see the notes after them."], "reacting_bonds": {"site_and_mechanism": "at an OH bonded to one Ge, with that group's own hydrogen", "bonds_to_form": ["H82–Cl91", "Si85–O81"], "bonds_to_break": ["O81–H82", "Si85–Cl91"]}, "outcome": "Two saddles were found on the path. The path's largest rise is from the path's end to the products apart.", "values": [{"quantity": "barrier", "definition": "The energy of saddle 1 less that of the adsorbed complex. It's the path's largest rise from a minimum to a later saddle. The path itself starts 0.22 eV above the latter, and no barrier between those two was calculated. In rev-vdW-DF2 and RPBE, another of the path's saddles or minima gives a larger value, which is the one given.", "eV": {"r²SCAN+rVV10": 0.28, "CCSD(T) on a cluster": 0.39, "HSE06-D3(BJ)": 0.33, "rev-vdW-DF2": 0.3, "RPBE": 0.48, "ωB97M-V": 0.34}, "agreement": "The slab's 4 methods with dispersion span 0.06 eV, or 21% of r²SCAN+rVV10's value.", "zero_point_term_to_add_eV": {"r²SCAN+rVV10": 0.0}}, {"quantity": "saddle's energy from the gas", "definition": "The energy of saddle 1 less that of the reactants apart. It's negative where the saddle lies below the gas's level. In RPBE, another of the path's saddles or minima gives a larger value, which is the one given.", "eV": {"r²SCAN+rVV10": -0.47, "CCSD(T) on a cluster": -0.49, "HSE06-D3(BJ)": -0.54, "rev-vdW-DF2": -0.4, "RPBE": 1.14, "ωB97M-V": -0.55}, "agreement": "The slab's 4 methods with dispersion agree on the sign, and span 0.15 eV, or 32% of r²SCAN+rVV10's value. RPBE, without dispersion, has the opposite sign to r²SCAN+rVV10.", "zero_point_term_to_add_eV": {"r²SCAN+rVV10": 0.02}}, {"quantity": "reverse barrier", "definition": "The energy of saddle 1 less that of the path's end. It's the largest such rise on the way back from the path's end. In RPBE, another of the path's saddles or minima gives a larger value, which is the one given.", "eV": {"r²SCAN+rVV10": 0.53, "CCSD(T) on a cluster": 0.6, "HSE06-D3(BJ)": 0.56, "rev-vdW-DF2": 0.5, "RPBE": 0.66, "ωB97M-V": 0.52}, "agreement": "The slab's 4 methods with dispersion span 0.06 eV, or 11% of r²SCAN+rVV10's value.", "zero_point_term_to_add_eV": {"r²SCAN+rVV10": 0.07}}, {"quantity": "largest rise", "definition": "Each method's own largest rise from one state to a later one, between the reactants and the products, among the states that it calculated. In r²SCAN+rVV10 it's from the path's end to the products apart.", "eV": {"r²SCAN+rVV10": 0.35, "CCSD(T) on a cluster": 0.39, "HSE06-D3(BJ)": 0.33, "rev-vdW-DF2": 0.3, "RPBE": 1.14, "ωB97M-V": 0.34}, "agreement": "The slab's 4 methods with dispersion span 0.05 eV, or 14% of r²SCAN+rVV10's value.", "zero_point_term_to_add_eV": {"r²SCAN+rVV10": -0.06}}, {"quantity": "adsorption energy", "definition": "The energy of intermediate 2 less that of the reactants apart. It's negative where the gas binds. In that state O81–Si85 formed already, though none of the step's bonds has parted. Only places near the reacting sites were searched. In that state Si85–Cl90 is already 22% longer than in the gas, so the molecule is partly split, and a whole one may bind far less.", "eV": {"r²SCAN+rVV10": -0.79, "CCSD(T) on a cluster": -0.76, "HSE06-D3(BJ)": -0.89, "rev-vdW-DF2": -0.75, "RPBE": 0.74, "ωB97M-V": -0.91}, "agreement": "The slab's 4 methods with dispersion agree on the sign, and span 0.16 eV, or 20% of r²SCAN+rVV10's value. RPBE, without dispersion, has the opposite sign to r²SCAN+rVV10.", "zero_point_term_to_add_eV": {"r²SCAN+rVV10": 0.03}}, {"quantity": "reaction energy", "definition": "The energy of the products apart less that of the reactants apart. It's negative where the step releases energy. The surface after was relaxed from this path's end, and may not be in its lowest form.", "eV": {"r²SCAN+rVV10": -0.65, "CCSD(T) on a cluster": -0.79, "HSE06-D3(BJ)": -0.79, "rev-vdW-DF2": -0.6, "RPBE": 0.19, "ωB97M-V": -0.75}, "agreement": "The slab's 4 methods with dispersion agree on the sign, and span 0.19 eV, or 29% of r²SCAN+rVV10's value. RPBE, without dispersion, has the opposite sign to r²SCAN+rVV10.", "zero_point_term_to_add_eV": {"r²SCAN+rVV10": -0.1}}, {"quantity": "reaction energy before anything leaves", "definition": "The energy of the path's end less that of the reactants apart.", "eV": {"r²SCAN+rVV10": -1.0, "CCSD(T) on a cluster": -1.09, "HSE06-D3(BJ)": -1.1, "rev-vdW-DF2": -0.9, "RPBE": 0.48, "ωB97M-V": -1.07}, "agreement": "The slab's 4 methods with dispersion agree on the sign, and span 0.20 eV, or 20% of r²SCAN+rVV10's value. RPBE, without dispersion, has the opposite sign to r²SCAN+rVV10.", "zero_point_term_to_add_eV": {"r²SCAN+rVV10": -0.05}}, {"quantity": "desorption energy of what leaves", "definition": "The energy of the products apart less that of the path's end. It includes the surface's relaxation afterwards, and no barrier to it was searched for.", "eV": {"r²SCAN+rVV10": 0.35, "CCSD(T) on a cluster": 0.3, "HSE06-D3(BJ)": 0.31, "rev-vdW-DF2": 0.3, "RPBE": -0.28, "ωB97M-V": 0.32}, "agreement": "The slab's 4 methods with dispersion agree on the sign, and span 0.05 eV, or 14% of r²SCAN+rVV10's value. RPBE, without dispersion, has the opposite sign to r²SCAN+rVV10.", "zero_point_term_to_add_eV": {"r²SCAN+rVV10": -0.06}}], "rate_constants": {"about": "log₁₀ of rates in s⁻¹ over one saddle at one site, by harmonic transition-state theory. Each takes its method's energies, and r²SCAN+rVV10's quantum vibrations of the atoms that the zero-point terms cover, with those under 50 cm⁻¹ raised to that. The spread is that of the methods with dispersion. It isn't the whole error, since tunnelling, other paths, anharmonic motion and the other atoms' entropy are left out. None is given where a barrier is too low for the theory, or from a molecule that the method binds by under 3kT. They haven't been checked against measurements, and aren't rates of growth or etching.", "tables": [{"of": "From the gas over saddle 1. It's for a free site and an ideal gas at 1 Torr, and holds while adsorbed molecules mostly desorb again. None is given where they would mostly fill the site. In RPBE another saddle or minimum gives a larger rise, so there the step is probably slower.", "rates": [{"celsius": 100, "log10_per_second": {"r²SCAN+rVV10": null, "CCSD(T) on a cluster": null, "HSE06-D3(BJ)": null, "rev-vdW-DF2": 3.8, "RPBE": -10.7, "ωB97M-V": null}}, {"celsius": 200, "log10_per_second": {"r²SCAN+rVV10": 3.7, "CCSD(T) on a cluster": 3.9, "HSE06-D3(BJ)": 4.4, "rev-vdW-DF2": 2.9, "RPBE": -8.6, "ωB97M-V": null}}, {"celsius": 300, "log10_per_second": {"r²SCAN+rVV10": 3.0, "CCSD(T) on a cluster": 3.1, "HSE06-D3(BJ)": 3.5, "rev-vdW-DF2": 2.3, "RPBE": -7.2, "ωB97M-V": 3.7}, "spread_in_decades": 1.4}, {"celsius": 400, "log10_per_second": {"r²SCAN+rVV10": 2.5, "CCSD(T) on a cluster": 2.6, "HSE06-D3(BJ)": 3.0, "rev-vdW-DF2": 1.9, "RPBE": -6.1, "ωB97M-V": 3.1}, "spread_in_decades": 1.2}]}, {"of": "From the adsorbed complex over saddle 1. The molecule can desorb instead, so this doesn't rank gases by how readily they react. In rev-vdW-DF2 and RPBE another saddle or minimum gives a larger rise, so there the step is probably slower.", "rates": [{"celsius": 100, "log10_per_second": {"r²SCAN+rVV10": 8.4, "CCSD(T) on a cluster": 7.0, "HSE06-D3(BJ)": 7.7, "rev-vdW-DF2": 8.7, "RPBE": null, "ωB97M-V": 7.6}, "spread_in_decades": 1.7}, {"celsius": 200, "log10_per_second": {"r²SCAN+rVV10": 9.2, "CCSD(T) on a cluster": 8.1, "HSE06-D3(BJ)": 8.7, "rev-vdW-DF2": 9.5, "RPBE": null, "ωB97M-V": 8.5}, "spread_in_decades": 1.4}, {"celsius": 300, "log10_per_second": {"r²SCAN+rVV10": 9.7, "CCSD(T) on a cluster": 8.8, "HSE06-D3(BJ)": 9.3, "rev-vdW-DF2": 9.9, "RPBE": null, "ωB97M-V": 9.2}, "spread_in_decades": 1.1}, {"celsius": 400, "log10_per_second": {"r²SCAN+rVV10": 10.1, "CCSD(T) on a cluster": 9.3, "HSE06-D3(BJ)": 9.7, "rev-vdW-DF2": 10.3, "RPBE": null, "ωB97M-V": 9.6}, "spread_in_decades": 1.0}]}, {"of": "Backwards from the path's end over saddle 1. The molecule can desorb instead, so this doesn't rank gases by how readily they react. In RPBE another saddle or minimum gives a larger rise, so there the step is probably slower.", "rates": [{"celsius": 100, "log10_per_second": {"r²SCAN+rVV10": 4.0, "CCSD(T) on a cluster": 3.1, "HSE06-D3(BJ)": 3.6, "rev-vdW-DF2": 4.5, "RPBE": null, "ωB97M-V": 4.2}, "spread_in_decades": 1.4}, {"celsius": 200, "log10_per_second": {"r²SCAN+rVV10": 5.8, "CCSD(T) on a cluster": 5.0, "HSE06-D3(BJ)": 5.4, "rev-vdW-DF2": 6.1, "RPBE": null, "ωB97M-V": 5.9}, "spread_in_decades": 1.1}, {"celsius": 300, "log10_per_second": {"r²SCAN+rVV10": 6.9, "CCSD(T) on a cluster": 6.3, "HSE06-D3(BJ)": 6.6, "rev-vdW-DF2": 7.2, "RPBE": null, "ωB97M-V": 7.0}, "spread_in_decades": 0.9}, {"celsius": 400, "log10_per_second": {"r²SCAN+rVV10": 7.7, "CCSD(T) on a cluster": 7.2, "HSE06-D3(BJ)": 7.5, "rev-vdW-DF2": 8.0, "RPBE": null, "ωB97M-V": 7.8}, "spread_in_decades": 0.8}]}]}, "notes": ["Where two minima follow each other on the path, the saddle between them wasn't located. They can differ in conformation or in bonding.", "A separate search over sites and conformers found no product of this equation alone that lies more than 0.05 eV below this path's."], "states": {"about": "All of these are r²SCAN+rVV10's, unless a key names another method. An atom's number is its place in the cell, and a bonded neighbour is any atom within about 1.3 times the sum of the covalent radii, which at a saddle can be a mere contact. Energies count from the surface before the step, with any arriving gas far away. An imaginary wavenumber is from DFT's curvature along a direction that the optimiser's model gave, so its size is a lower limit. Stiff vibrations are the harmonic ones above 1300 cm⁻¹, of the atoms around the reacting bonds alone. Bader's charges are left out where their basins were doubtful, and on a slab with covalent bonds between like atoms, where their signs can mislead. Löwdin's are on another scale, and are too positive by the electrons that their orbitals miss, as their mean shows. A slab's gap and edges are those of the whole thin slab at its k-points, surface states and underside included, so they aren't the material's own. Those points omit Γ, so they can overstate even the slab's gap, and serve only to compare states. Where a molecule has no bound empty level, its LUMO is a state of its box. The dipole is the whole cell's, and is positive where its positive end is on top.", "in_order": [{"state": "the surface before the step", "is": "a minimum", "lengths_Å": {"O81–H82": 0.96}, "stiff_vibrations_per_cm": [3786], "bonded_neighbours_Å": {"O81": "H82 0.96, Ge55 1.80", "H82": "O81 0.96"}, "loewdin_charges_e": {"O81": -0.72, "H82": 0.42, "mean of all atoms": 0.03}, "gap_eV": {"r²SCAN+rVV10": 1.4, "HSE06-D3(BJ)": 1.8}, "band_edges_from_the_vacuum_eV": {"r²SCAN+rVV10": {"highest_filled": -5.07, "lowest_empty": -3.67}, "HSE06-D3(BJ)": {"highest_filled": -5.31, "lowest_empty": -3.5}}, "dipole_e_Å": -0.13}, {"state": "the arriving gas", "is": "a molecule of Si₂Cl₆", "lengths_Å": {"Si85–Cl91": 2.03}, "bonded_neighbours_Å": {"Si85": "Cl92 2.03, Cl90 2.03, Cl91 2.03, Si87 2.33", "Cl91": "Si85 2.03"}, "loewdin_charges_e": {"Si85": 0.91, "Cl91": -0.2, "mean of all atoms": 0.08}, "homo_lumo_gap_eV": {"r²SCAN+rVV10": 6.07, "HSE06-D3(BJ)": 6.81}}, {"state": "the adsorbed complex", "is": "a minimum off the path, the lowest that was found with the gas whole, which may lie at another site", "energy_eV": -0.75, "lengths_Å": {"Si85–Cl91": 2.05, "Si85–O75": 2.74, "Si87–O75": 2.75}, "stiff_vibrations_per_cm": [3769], "bonded_neighbours_Å": {"O75": "H76 0.98, Ge50 1.82", "Si85": "Cl92 2.04, Cl90 2.05, Cl91 2.05, Si87 2.35", "Si87": "Cl88 2.04, Cl86 2.05, Cl89 2.06, Si85 2.35", "Cl91": "Si85 2.05"}, "loewdin_charges_e": {"O75": -0.71, "Si85": 0.91, "Si87": 0.91, "Cl91": -0.2, "mean of all atoms": 0.03}, "gap_eV": {"r²SCAN+rVV10": 1.4, "HSE06-D3(BJ)": 1.8}, "dipole_e_Å": -0.35}, {"state": "the path's start", "is": "a minimum", "energy_eV": -0.53, "lengths_Å": {"H82–Cl91": 3.27, "Si85–O81": 3.19, "O81–H82": 0.97, "Si85–Cl91": 2.03}}, {"state": "saddle 1", "is": "a saddle", "energy_eV": -0.47, "lengths_Å": {"H82–Cl91": 2.75, "Si85–O81": 2.51, "O81–H82": 0.97, "Si85–Cl91": 2.04}, "angles_deg": {"O81–H82–Cl91": 87, "Si85–Cl91–H82": 78, "H82–O81–Si85": 117, "Cl91–Si85–O81": 77}, "imaginary_wavenumber_per_cm": 50, "stiff_vibrations_per_cm": [3609], "bonded_neighbours_Å": {"O81": "H82 0.97, Ge55 1.82", "H82": "O81 0.97", "Si85": "Cl91 2.04, Cl92 2.05, Cl90 2.07, Si87 2.34", "Cl91": "Si85 2.04"}, "loewdin_charges_e": {"O81": -0.71, "H82": 0.41, "Si85": 0.91, "Cl91": -0.19, "mean of all atoms": 0.03}, "gap_eV": {"r²SCAN+rVV10": 1.4, "HSE06-D3(BJ)": 1.8}, "dipole_e_Å": -0.39}, {"state": "intermediate 1", "is": "a minimum", "energy_eV": -0.76, "lengths_Å": {"H82–Cl91": 2.47, "Si85–O81": 1.82, "O81–H82": 1.0, "Si85–Cl91": 2.12}}, {"state": "intermediate 2", "is": "a minimum", "energy_eV": -0.79, "lengths_Å": {"H82–Cl91": 2.62, "Si85–O81": 1.71, "O81–H82": 1.02, "Si85–Cl91": 2.13}, "stiff_vibrations_per_cm": [1350, 2726], "bonded_neighbours_Å": {"O81": "H82 1.02, Si85 1.71, Ge55 1.98", "H82": "O81 1.02", "Si85": "O81 1.71, Cl92 2.07, Cl91 2.13, Cl90 2.48, Si87 2.35", "Cl91": "Si85 2.13"}, "loewdin_charges_e": {"O81": -0.65, "H82": 0.4, "Si85": 1.0, "Cl91": -0.31, "mean of all atoms": 0.03}, "gap_eV": {"r²SCAN+rVV10": 1.43, "HSE06-D3(BJ)": 1.83}, "dipole_e_Å": -0.66}, {"state": "saddle 2", "is": "a saddle", "energy_eV": -0.53, "lengths_Å": {"H82–Cl91": 2.21, "Si85–O81": 1.71, "O81–H82": 0.99, "Si85–Cl91": 2.73}, "angles_deg": {"O81–H82–Cl91": 117, "Si85–Cl91–H82": 52, "H82–O81–Si85": 108, "Cl91–Si85–O81": 74}, "imaginary_wavenumber_per_cm": 151, "stiff_vibrations_per_cm": [3281], "bonded_neighbours_Å": {"O81": "H82 0.99, Si85 1.71, Ge55 2.03", "H82": "O81 0.99", "Si85": "O81 1.71, Cl92 2.05, Cl90 2.11, Si87 2.34", "Cl91": "none"}, "loewdin_charges_e": {"O81": -0.63, "H82": 0.41, "Si85": 1.0, "Cl91": -0.54, "mean of all atoms": 0.03}, "gap_eV": {"r²SCAN+rVV10": 1.39, "HSE06-D3(BJ)": 1.79}, "dipole_e_Å": -0.59}, {"state": "the path's end", "is": "a minimum", "energy_eV": -1.0, "lengths_Å": {"H82–Cl91": 1.33, "Si85–O81": 1.62, "O81–H82": 1.63, "Si85–Cl91": 3.77}, "stiff_vibrations_per_cm": [2206], "bonded_neighbours_Å": {"O81": "Si85 1.62, Ge55 1.88", "H82": "Cl91 1.33", "Si85": "O81 1.62, Cl92 2.05, Cl90 2.06, Si87 2.34", "Cl91": "H82 1.33"}, "loewdin_charges_e": {"O81": -0.74, "H82": 0.25, "Si85": 1.05, "Cl91": -0.22, "mean of all atoms": 0.03}, "gap_eV": {"r²SCAN+rVV10": 1.4, "HSE06-D3(BJ)": 1.8}, "dipole_e_Å": -0.32}, {"state": "the surface after the step", "is": "a minimum", "lengths_Å": {"Si85–O81": 1.59}, "bonded_neighbours_Å": {"O81": "Si85 1.59, Ge55 1.82", "Si85": "O81 1.59, Cl92 2.05, Cl90 2.06, Si87 2.32"}, "loewdin_charges_e": {"O81": -0.76, "Si85": 1.08, "mean of all atoms": 0.03}, "gap_eV": {"r²SCAN+rVV10": 1.39, "HSE06-D3(BJ)": 1.79}, "band_edges_from_the_vacuum_eV": {"r²SCAN+rVV10": {"highest_filled": -5.32, "lowest_empty": -3.94}, "HSE06-D3(BJ)": {"highest_filled": -5.56, "lowest_empty": -3.77}}, "dipole_e_Å": -0.32}, {"state": "the leaving gas", "is": "a molecule of HCl", "lengths_Å": {"H82–Cl91": 1.28}, "stiff_vibrations_per_cm": [2972], "bonded_neighbours_Å": {"H82": "Cl91 1.28", "Cl91": "H82 1.28"}, "loewdin_charges_e": {"H82": 0.28, "Cl91": -0.19, "mean of all atoms": 0.05}, "homo_lumo_gap_eV": {"r²SCAN+rVV10": 7.77, "HSE06-D3(BJ)": 8.29}}]}, "structures": {"about": "Positions in Å of the reacting groups and the atoms that hold them, with the vacuum along +z. The slab is periodic in its plane, so two bonded atoms may be printed a cell apart. The minima and saddles are r²SCAN+rVV10's.", "the path's start": "Ge55 0.50 -0.61 15.27; O81 -0.12 -0.36 16.94; H82 -0.85 -0.97 17.11; Si85 0.28 2.13 18.89; Cl86 2.18 5.09 19.45; Si87 0.57 4.07 20.16; Cl88 -1.11 5.21 19.96; Cl89 0.85 3.61 22.12; Cl90 1.98 1.00 19.03; Cl91 -1.33 1.11 19.59; Cl92 -0.01 2.80 16.99", "saddle 1": "Ge55 0.50 -0.61 15.23; O81 -0.20 -0.34 16.88; H82 -0.93 -0.97 17.05; Si85 0.50 1.13 18.79; Cl86 2.66 3.72 20.04; Si87 1.17 2.44 20.61; Cl88 -0.40 3.55 21.30; Cl89 1.87 1.25 22.11; Cl90 2.30 0.25 18.27; Cl91 -0.93 -0.05 19.65; Cl92 -0.11 2.55 17.44", "saddle 2": "Ge55 0.61 -0.68 15.06; O81 -0.07 -0.68 16.97; H82 -0.96 -1.10 16.93; Si85 -0.18 0.69 17.98; Cl86 -0.07 0.90 21.53; Si87 -1.36 0.56 19.99; Cl88 -2.80 1.98 20.08; Cl89 -2.12 -1.32 20.20; Cl90 1.86 0.63 18.52; Cl91 -2.71 0.25 17.06; Cl92 -0.23 2.50 17.01", "the path's end": "Ge55 0.55 -0.59 15.18; O81 -0.07 -0.24 16.91; H82 -1.70 -0.22 16.97; Si85 0.52 0.65 18.13; Cl86 0.84 0.28 21.66; Si87 -0.50 0.05 20.15; Cl88 -2.11 1.24 20.52; Cl89 -1.07 -1.89 20.01; Cl90 2.55 0.33 18.27; Cl91 -3.02 -0.08 17.06; Cl92 0.21 2.64 17.75"}, "notes_on_the_results": {"doubts": ["Another proposed path, which might be lower, came to nothing in DFT. It reacted in another way first.", "One of the potential's lowest adsorbed complexes reacted as DFT relaxed it, by this step or another, so there may be a way with no barrier, or a deeper well before the saddle."]}, "run_times": ["search for the step's paths with the learned potential PET-MAD and D3(BJ) (92 atoms): 3,245 s on 16 vCPUs (Intel Xeon).", "first guesses at the step's saddles with the learned potential PET-MAD and D3(BJ) (92 atoms): 212 s on 16 vCPUs (Intel Xeon).", "searches for saddles and their ends with a learned potential, and not DFT, 3 runs (92 atoms): 25 to 193 s each on one shared H100.", "turning groups about their bonds, with no energies: 2 s on 4 vCPUs (Intel Xeon).", "relaxations with a learned potential, and not DFT, 2 runs (90 to 92 atoms): 22 to 25 s each on one shared H100.", "checks of the proposed structures with the learned potential PET-MAD and D3(BJ), 2 runs (92 atoms): 34 to 1,345 s each on 8 vCPUs (Intel Xeon).", "r²SCAN+rVV10 relaxation in our DFT code, with the learned potential PET-MAD choosing the steps, 11 runs (84 to 92 atoms): 74 to 682 s each on 16 vCPUs (AMD EPYC, Intel Xeon).", "r²SCAN+rVV10 single point in our DFT code, with a search for lower electronic states, 17 runs (84 to 92 atoms): 154 to 504 s each on 16 vCPUs (AMD EPYC, Intel Xeon, Intel Xeon 6975P-C).", "r²SCAN+rVV10 relaxation of a molecule in our DFT code, with the learned potential PET-MAD choosing the steps, 2 runs (2 to 8 atoms): 18 to 34 s each on 8 vCPUs (AMD EPYC, Intel Xeon).", "r²SCAN+rVV10 single point of a molecule in our DFT code, with a search for lower electronic states, 2 runs (2 to 8 atoms): 24 to 25 s each on 8 vCPUs (AMD EPYC, Intel Xeon).", "r²SCAN+rVV10 search for saddles and their ends in our DFT code, with the learned potential PET-MAD choosing the steps, 2 runs (92 atoms): 1,744 to 8,100 s each on 16 vCPUs (AMD EPYC).", "search for the lowest product with the learned potential PET-MAD and D3(BJ) (92 atoms): 459 s on 16 vCPUs (AMD EPYC).", "rev-vdW-DF2 single point of a molecule in our DFT code, with a search for lower electronic states, 2 runs (2 to 8 atoms): 16 to 36 s each on 8 vCPUs (AMD EPYC 9755, Intel Xeon).", "RPBE single point of a molecule in our DFT code, with a search for lower electronic states, 2 runs (2 to 8 atoms): 8 to 17 s each on 8 vCPUs (AMD EPYC 9755, Intel Xeon).", "HSE06-D3(BJ) single point of a molecule in our DFT code, with a search for lower electronic states (8 atoms): 10 s on one H200.", "ωB97M-V single point of a molecule in our DFT code, with a search for lower electronic states (8 atoms): 16 s on one H200.", "HSE06-D3(BJ) single point of a molecule in our DFT code, with a search for lower electronic states (2 atoms): 13 s on 8 vCPUs (AMD EPYC 9755).", "ωB97M-V single point of a molecule in our DFT code, with a search for lower electronic states (2 atoms): 49 s on 8 vCPUs (AMD EPYC 9755).", "rev-vdW-DF2 single point in our DFT code, with a search for lower electronic states (84 atoms): 133 s on 16 vCPUs (AMD EPYC).", "RPBE single point in our DFT code, with a search for lower electronic states (84 atoms): 112 s on 16 vCPUs (AMD EPYC).", "HSE06-D3(BJ) single point in our DFT code, with a search for lower electronic states (84 atoms): 27 s on one H200.", "ωB97M-V single point in our DFT code, with a search for lower electronic states (84 atoms): 67 s on one H200.", "rev-vdW-DF2 single points on 6 structures in our DFT code, with a search for lower electronic states (92 atoms): 3,008 s on 16 vCPUs (Intel Xeon).", "RPBE single points on 6 structures in our DFT code, with a search for lower electronic states (92 atoms): 582 s on 16 vCPUs (AMD EPYC).", "HSE06-D3(BJ) single points on 6 structures in our DFT code, with a search for lower electronic states (92 atoms): 159 s on one H100.", "ωB97M-V single points on 6 structures in our DFT code, with a search for lower electronic states (92 atoms): 410 s on one H100.", "r²SCAN+rVV10 force constants by finite differences in our DFT code, 7 runs (84 to 92 atoms): 596 to 3,109 s each on 16 vCPUs (AMD EPYC, Intel Xeon).", "r²SCAN+rVV10 force constants by finite differences in our DFT code, 2 runs (2 to 8 atoms): 41 to 246 s each on 8 vCPUs (AMD EPYC 9755, Intel Xeon).", "single points of a molecule or a capped cluster in HSE06-D3(BJ), ωB97M-V, r²SCAN+rVV10, in a triple-zeta basis, in our DFT code, 9 runs (2 to 14 atoms): 8 to 32 s each on 8 vCPUs (AMD EPYC, AMD EPYC 9755, Intel Xeon).", "CCSD(T) of a molecule or a capped cluster in a triple-zeta basis, with MP2 in a quadruple-zeta one, in our DFT code, 2 runs (2 to 6 atoms): 14 to 23 s each on 8 vCPUs (AMD EPYC, Intel Xeon).", "CCSD(T) of a molecule or a capped cluster in a triple-zeta basis, with MP2 in a quadruple-zeta one, in our DFT code (8 atoms): 29 s on 16 vCPUs (AMD EPYC).", "CCSD(T) of a molecule or a capped cluster in a triple-zeta basis, with MP2 in a quadruple-zeta one, in our DFT code, 6 runs (12 to 14 atoms): 33 to 301 s each on 32 vCPUs (AMD EPYC, AMD EPYC 9755, Intel Xeon)."]}